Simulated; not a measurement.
{"formula": "NbRuB", "space_group": "Pmma", "property": "Bader charges", "method": {"name": "r²SCAN, with Bader's analysis of the density", "program": "our DFT code", "known_error": "In our tests on over 100 crystals, our DFT code's and VASP's mean charges of an element differed by 0.01 e in the median, and by about 0.3 e at most, in perchlorates, where our DFT code's match a calculation with all the electrons."}, "notes": ["Sites are numbered by element in the order of the structure's list, and are given only where an element's atoms differ by 0.05 e or more.", "A Bader charge is not an oxidation state: in a salt it's usually smaller, and in an alloy it also counts how the atoms share the space.", "Our own script averages the atoms' charges, and gives any maximum of the density on a bond between two like atoms of a non-metal or metalloid to those atoms.", "Electrons between the atoms, as in an electride, count as an atom's unless the density has a maximum there."], "caution": "The crystal's structure or ground state is in some doubt; see the notes after the results.", "values": {"mean_charges_e": {"Nb": 1.41, "Ru": -0.57, "B": -0.84}, "charges_of_unlike_sites_e": {"Nb1": 1.46, "Nb2": 1.39, "B1": -0.38, "B2": -1.07}, "mean_basin_volumes_Å3": {"Nb": 11.9, "Ru": 15.5, "B": 9.1}}, "structure": {"cell": {"a": 10.908, "b": 3.149, "c": 6.369}, "sites": [["Nb", "2e", 0.25, 0, 0.1434], ["Nb", "4i", 0.0439, 0, 0.7771], ["Ru", "2f", 0.25, 0.5, 0.7966], ["Ru", "4j", 0.1254, 0.5, 0.4273], ["B", "2e", 0.25, 0, 0.5491], ["B", "4j", 0.0826, 0.5, 0.0493]], "relaxed_in": "r²SCAN", "starting_structure": "a calculated one from the Materials Project"}, "ground_state": {"method": "r²SCAN", "program": "our DFT code", "energy_above_hull_meV_per_atom": 9, "magnetic_order": "none"}, "notes_on_the_results": {"notes": ["The remaining notes are on the crystal's structure and ground state.", "Learned potentials relaxed some other structures of this formula and put them higher, and DFT didn't calculate them, so one may still be lower."]}, "run_times": {"this_property": ["Our DFT code, r²SCAN single point with Bader charges (18 atoms, 384 k-points): 12 s on 16 vCPUs (AMD EPYC)."]}}